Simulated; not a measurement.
{"formula": "Rb2MnSe2", "space_group": "Ibam", "property": "phonon spectrum", "method": {"name": "harmonic phonons by finite displacements in r²SCAN+rVV10", "program": "The DFT code for the forces and phonopy 4.13 for the interpolation, with our own scripts for the force constants and sums", "known_error": "In our tests of r²SCAN on magnetic insulators, mostly with a U, the highest optical frequency at Γ, without any longitudinal shift, was typically 1% from the measured one and at worst 35% (17 crystals), and the entropy, which lacks the spins' part, up to 22% too low (4)."}, "notes": ["The force constants are from frozen waves at 5 distinct wavevectors, on a superlattice that is at least 12 Å across.", "The LO–TO splitting is from Born charges and ε∞ found by perturbation theory with PBEsol+U, on the crystal as relaxed in PBEsol+U, with a U of 3.9 eV on Mn, so the longitudinal modes and the highest frequency are less sure than the rest.", "The optical frequencies at Γ are without the shift of the longitudinal modes.", "The sums over the modes are given whether or not the crystal survives to each temperature, and leave out anharmonicity, thermal expansion and the spins' part.", "An instability between the calculated wavevectors could be missed, as could a weak one to a uniform strain.", "The Debye temperature is that of a Debye spectrum with the same mean frequency, and can lie far from the usual one, which rests on the sound waves.", "The dispersion's lines are in the reciprocal axes of the conventional cell, and run from Γ up to the wave that doubles the primitive cell. A point with * is interpolated, which is least sure for the lowest branches, and can make a real mode imaginary. At ζ = 0 the longitudinal modes have their shift for that direction.", "Wavevectors q are in the reciprocal axes of the conventional cell. After ≡ comes the shortest equivalent one.", "The remaining notes are on the crystal's structure and ground state.", "Without a U, the gap in r²SCAN+rVV10 of a compound with moments on an open d shell can be several times too narrow.", "r²SCAN+rVV10 can choose the wrong magnetic order, or give one to a crystal that really has none."], "values": {"has_imaginary_modes": false, "highest_frequency_cm-1": 236, "optical_frequencies_at_gamma_cm-1": [58, 60, 64, 66, 66, 70, 78, 79, 80, 81, 84, 87, 88, 97, 99, 101, 104, 111, 123, 154, 178, 184, 186, 200, 219, 222, 231], "highest_longitudinal_frequency_at_gamma_cm-1": 236, "frequencies_at_zone_boundary_cm-1": {"q = (0, 0, 1) ≡ (0, 1, 0)": [16, 18, 22, 52, 55, 59, 68, 71, 72, 74, 86, 88, 88, 89, 91, 96, 96, 96, 99, 102, 103, 120, 154, 180, 184, 185, 201, 224, 231, 235], "q = (1/2, 1/2, 0)": [31, 35, 36, 48, 50, 59, 60, 65, 71, 72, 77, 80, 90, 91, 95, 96, 97, 100, 100, 102, 110, 125, 154, 181, 184, 186, 200, 220, 231, 234], "q = (1/2, 0, 1/2)": [43, 43, 48, 48, 60, 60, 63, 63, 71, 71, 75, 75, 82, 82, 93, 93, 100, 100, 106, 106, 113, 113, 170, 170, 189, 189, 220, 220, 222, 222], "q = (0, 1/2, 1/2)": [44, 44, 51, 51, 60, 60, 64, 64, 69, 69, 82, 82, 86, 86, 90, 90, 97, 97, 100, 100, 111, 111, 169, 169, 189, 189, 218, 218, 227, 227]}, "dispersion_cm-1": {"(ζ, 0, 0)": {"ζ = 0": [0, 0, 0, 58, 60, 64, 66, 66, 70, 78, 79, 80, 81, 87, 88, 97, 99, 100, 101, 104, 120, 123, 154, 178, 184, 186, 200, 222, 231, 234], "ζ = 1/2*": [29, 31, 39, 50, 51, 55, 61, 64, 67, 78, 79, 80, 84, 94, 95, 96, 97, 99, 100, 105, 109, 124, 154, 181, 184, 186, 200, 222, 230, 234], "ζ = 1": [16, 18, 22, 52, 55, 59, 68, 71, 72, 74, 86, 88, 88, 89, 91, 96, 96, 96, 99, 102, 103, 120, 154, 180, 184, 185, 201, 224, 231, 235]}, "(0, ζ, 0)": {"ζ = 0": [0, 0, 0, 58, 60, 64, 66, 66, 72, 78, 79, 80, 81, 84, 87, 89, 97, 99, 101, 111, 121, 123, 154, 178, 184, 186, 200, 219, 231, 236], "ζ = 1/2*": [11, 13, 37, 39, 61, 61, 61, 72, 74, 77, 78, 84, 84, 89, 89, 92, 97, 97, 99, 108, 114, 121, 154, 179, 184, 186, 201, 222, 231, 236], "ζ = 1": [16, 18, 22, 52, 55, 59, 68, 71, 72, 74, 86, 88, 88, 89, 91, 96, 96, 96, 99, 102, 103, 120, 154, 180, 184, 185, 201, 224, 231, 235]}, "(0, 0, ζ)": {"ζ = 0": [0, 0, 0, 58, 60, 64, 66, 66, 70, 78, 79, 80, 81, 84, 88, 97, 98, 99, 101, 104, 111, 123, 154, 178, 184, 186, 219, 222, 231, 235], "ζ = 1/2*": [35, 41, 53, 57, 60, 61, 62, 67, 71, 73, 76, 80, 82, 85, 94, 94, 97, 98, 98, 100, 109, 113, 169, 170, 189, 189, 218, 221, 222, 229], "ζ = 1": [16, 18, 22, 52, 55, 59, 68, 71, 72, 74, 86, 88, 88, 89, 91, 96, 96, 96, 99, 102, 103, 120, 154, 180, 184, 185, 201, 224, 231, 235]}}, "density_of_states": {"bin_width_cm-1": 20, "percent_of_modes": [1, 5, 13, 19, 22, 12, 1, 2, 5, 7, 4, 9]}, "mean_frequency_cm-1": 110, "mean_frequency_by_element_cm-1": {"Rb": 74, "Mn": 167, "Se": 117}, "debye_temperature_of_the_mean_frequency_K": 210, "widest_gap_cm-1": 29, "branch_groups": [{"branches": 22, "range_cm-1": [0, 125], "kinetic_energy_percent": {"Rb": 54, "Se": 37}}, {"branches": 4, "range_cm-1": [154, 189], "kinetic_energy_percent": {"Se": 65, "Mn": 33}}, {"branches": 4, "range_cm-1": [200, 236], "kinetic_energy_percent": {"Mn": 66, "Se": 34}}], "zero_point_energy_meV_per_atom": 20.4, "vibrational_free_energy_meV_per_atom": {"50 K": 19, "100 K": 11, "200 K": -18, "298 K": -59, "600 K": -230, "1000 K": -516}, "vibrational_entropy_J_per_K_mol_atoms": {"50 K": 8.6, "100 K": 20.2, "200 K": 35.4, "298 K": 44.9, "600 K": 62.1, "1000 K": 74.8}, "isochoric_heat_capacity_J_per_K_mol_atoms": {"50 K": 13.0, "100 K": 19.9, "200 K": 23.4, "298 K": 24.2, "600 K": 24.8, "1000 K": 24.9}, "isochoric_specific_heat_at_298_K_J_per_g_K": 0.315, "mean_on_site_force_constant_N_per_m": {"Rb": 30, "Mn": 103, "Se": 79}, "rms_displacement_along_one_axis_at_298_K_Å": {"Rb": 0.159, "Mn": 0.13, "Se": 0.144}, "rms_displacement_along_one_axis_at_0_K_Å": {"Rb": 0.055, "Mn": 0.05, "Se": 0.05}, "rms_displacement_by_axis_at_298_K_Å": {"Rb": {"a": 0.165, "b": 0.161, "c": 0.15}, "Mn": {"a": 0.132, "b": 0.136, "c": 0.123}, "Se": {"a": 0.157, "b": 0.146, "c": 0.128}}}, "structure": {"cell": {"a": 7.274, "b": 13.673, "c": 6.466}, "sites": [["Rb", "8j", 0.1624, 0.3532, 0], ["Mn", "4a", 0, 0, 0.25], ["Se", "8j", 0.1888, 0.1023, 0]], "relaxed_in": "r²SCAN+rVV10", "starting_structure": "a measured one from the Crystallography Open Database"}, "ground_state": {"method": "r²SCAN+rVV10", "program": "dft", "energy_above_hull_meV_per_atom": 0, "magnetic_order": "antiferromagnetic"}, "notes_on_the_results": {"notes": ["The zone's boundary is listed only where a wave doubles the cell. The softest mode there has 44% of its kinetic energy on Se, 41% on Rb and 15% on Mn, and moves the atoms mostly along c.", "The forces are those of its calculated antiferromagnetic order at 0 K."]}, "run_times": {"this_property": ["r²SCAN+rVV10 single point, 42 runs (spin-polarised): from 21 s (10 atoms, 128 k-points) to 86 s (20 atoms, 64 k-points) on 16 vCPUs (AMD EPYC), summing to 39 min.", "PBEsol+U single point, 2 runs (10 atoms, spin-polarised): 15 s (32 k-points) and 31 s (135 k-points) on 4 vCPUs (AMD EPYC).", "PBEsol+U relaxation (10 atoms, 32 k-points, spin-polarised, 5 steps): 29 s on 4 vCPUs (AMD EPYC).", "PBEsol+U single point with band energies (10 atoms, 135 k-points, bands at 61 k-points, spin-polarised): 19 s on 16 vCPUs (AMD EPYC).", "PBEsol+U single point with band energies (10 atoms, 135 k-points, bands at 16 k-points, spin-polarised): 39 s on 4 vCPUs (AMD EPYC).", "PBEsol+U DFPT permittivity and Born charges with their ground state (10 atoms, 48 k-points, further k-points of its own for the field's response, spin-polarised): 45 s on 16 vCPUs (AMD EPYC).", "phonopy, phonon spectrum and thermal properties from given force constants (10 atoms): 3 s on 4 vCPUs (AMD EPYC).", "phonopy, phonon density of states from given force constants (10 atoms): 2 s on 4 vCPUs (AMD EPYC).", "phonopy, phonon dispersion from given force constants (10 atoms): 2 s on 4 vCPUs (AMD EPYC).", "Together these used 11 vCPU-hours."]}}